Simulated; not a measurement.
{"material": "amorphous Zn₅₄Ge₂₆W₂₀ oxide", "nominal_atomic_percent": {"Ge": 9.77, "O": 62.41, "W": 7.52, "Zn": 20.3}, "how_its_cells_were_made": "The learned potential PET-MAD-S 1.6 cooled 6 melts of about 99 atoms (starting temperature 3000 to 4000 K) at 66 to 87 K/ps, with its pressure corrected to DFT's, to 45% of their starting temperature, and then to 300 K in a few ps. VASP, in r²SCAN+rVV10 without spin, then relaxed each glass's atoms and volume at 0 K. Springs kept the hot anions from pairing. So fast a quench leaves more disorder than a real glass has, and the composition may really crystallise or unmix.", "cell": "Number 2 of 6. One cell's values scatter about the glass's.", "atoms_in_the_cell": {"Ge": 9, "O": 62, "W": 8, "Zn": 20}, "structure": {"method": "A learned potential's quench, last relaxed in r²SCAN+rVV10 by our DFT code.", "cubic_cell_side_angstrom": 10.845, "positions_angstrom": {"Ge": [[8.35, 7.02, 10.47], [4.94, 9.8, 8.84], [6.65, 2.11, 4.39], [6.36, 4.66, 0.24], [0.85, 7.66, 3.67], [1.98, 10.46, 5.29], [5.73, 7.57, 4.71], [5.56, 0.05, 0.96], [6.71, 8.47, 1.96]], "O": [[3.15, 6.89, 7.04], [8.19, 5.0, 2.9], [1.56, 8.74, 5.23], [3.99, 0.58, 9.11], [1.79, 10.55, 10.54], [5.08, 8.09, 1.53], [3.38, 8.99, 8.83], [8.57, 8.32, 9.35], [0.19, 4.12, 6.71], [5.18, 3.89, 10.05], [5.68, 8.05, 8.55], [1.35, 1.47, 8.5], [6.22, 10.55, 7.88], [3.9, 4.58, 5.43], [8.87, 9.39, 6.51], [4.18, 7.31, 3.85], [1.86, 8.52, 2.47], [10.09, 8.34, 3.82], [9.0, 0.29, 8.97], [7.07, 2.41, 8.42], [1.2, 4.6, 10.12], [10.11, 9.76, 0.86], [9.89, 3.0, 9.01], [6.85, 6.13, 10.23], [9.23, 1.81, 6.5], [9.25, 0.08, 3.43], [9.74, 6.01, 10.4], [9.5, 1.83, 1.17], [7.72, 2.27, 2.96], [2.43, 5.64, 1.5], [5.92, 9.89, 10.37], [7.8, 3.74, 0.57], [10.13, 3.14, 3.8], [6.26, 6.0, 5.17], [1.14, 7.35, 10.65], [5.49, 8.9, 5.78], [2.9, 3.73, 8.06], [5.23, 2.86, 3.61], [1.01, 0.65, 2.32], [3.96, 10.67, 1.58], [2.03, 2.43, 5.55], [3.08, 2.78, 0.78], [3.38, 10.66, 4.26], [5.81, 1.68, 0.54], [9.36, 5.92, 5.02], [4.7, 2.03, 6.52], [8.51, 5.2, 7.53], [8.12, 7.66, 1.28], [10.41, 4.21, 1.33], [5.36, 5.42, 7.78], [5.47, 4.96, 1.77], [0.86, 9.52, 8.16], [3.74, 6.2, 9.91], [0.42, 0.35, 5.28], [7.17, 3.48, 5.33], [1.26, 6.24, 4.58], [6.85, 10.21, 1.96], [2.87, 10.67, 6.83], [10.83, 6.57, 2.18], [7.09, 7.95, 3.61], [6.48, 0.5, 4.98], [10.75, 7.04, 7.37]], "W": [[3.38, 3.19, 6.39], [0.84, 5.84, 0.69], [4.41, 6.77, 8.38], [9.06, 3.47, 2.43], [2.13, 10.75, 8.74], [8.74, 1.87, 8.19], [9.97, 5.58, 6.6], [10.14, 0.34, 1.94]], "Zn": [[7.56, 9.91, 9.27], [4.14, 6.45, 1.86], [8.99, 6.83, 3.19], [5.36, 2.05, 9.46], [1.1, 9.01, 0.74], [4.69, 0.11, 5.72], [6.26, 4.68, 3.72], [9.84, 9.87, 4.98], [9.86, 8.81, 7.99], [3.21, 4.2, 10.31], [1.61, 8.03, 7.06], [6.77, 4.77, 6.65], [2.48, 1.05, 1.09], [3.05, 6.25, 5.09], [3.62, 9.24, 2.89], [0.97, 3.46, 8.53], [7.13, 9.9, 6.22], [9.4, 4.13, 10.43], [0.04, 2.28, 5.37], [4.64, 2.83, 1.82]]}}, "density": {"method": "The volume that VASP's r²SCAN+rVV10 gave after the learned potential's quench.", "known_error": "It was 4% from the measured density (root mean square) in 45 oxide glasses and dense films.", "g_per_cm3": 5.76}, "thermal_conductivity": {"method": "Calculated by the harmonic theory of Allen and Feldman, in r²SCAN+rVV10 without spin, by our plane-wave PAW DFT code. That relaxed the cell's atoms again at its volume, to 0.003 eV/Å, and found its force constants by perturbation theory, at 500 eV and Γ. They were interpolated to 4×4×4 wavevectors, with the long-ranged forces of the Born charges. A mode's diffusivity sums its couplings to the others by the heat flux, and we gave that sum's delta function a Gaussian's standard deviation of 0.98 meV, which is four spacings of the lower half of the modes. The modes have Bose–Einstein statistics, and the structure is frozen at every temperature. Anharmonicity, the long free paths of sound waves, any electrons' heat and a film's interfaces are left out.", "known_error": "It usually reads low, and it failed its check on films. For about 55 bulk oxide glasses at room temperature, it gave a median 0.8 of the measured value, and 0.65 to 1.1 for eight in ten. About a quarter of those were measured as diffusivities, which we multiplied by our own heat capacities. For 19 oxide and nitride films the median was 0.8 too, but that range was 0.5 to 1.6, and it predicted the changes between one laboratory's films no better than assuming none. In–Zn and In–Ga–Zn oxides read 0.45 to 0.75, and no oxide of Hf or Zr could be checked. Other temperatures are nearly unchecked, and the cold values can be much lower still, as Si₃N₄'s was at 100 K.", "at_300_k_w_per_m_k": 0.604, "along_x_y_and_z_at_300_k_w_per_m_k": [0.602, 0.663, 0.546], "by_temperature_w_per_m_k": {"100 K": 0.374, "150 K": 0.471, "200 K": 0.532, "250 K": 0.573, "300 K": 0.604, "400 K": 0.643, "500 K": 0.667, "600 K": 0.681}}, "dielectric_response": {"method": "Perturbation theory in r²SCAN+rVV10 by our DFT code, on a shifted 2×2×2 mesh, with the ions' part from the harmonic modes at Γ. One soft mode can dominate that part in a cell.", "known_error": "These weren't themselves checked against measurements. In 356 oxide cells both constants were a median 2% above those of a method in VASP, whose static constant erred by about 25% against measured oxides. That one was 1.6 to 1.8 times too high for five of nine films with much La or Zr, and only 0.4 to 0.6 of the four highest measured constants, those of Nb₂O₅, SrTa₂O₆, LaLuO₃ and a bismuth borate.", "electronic_dielectric_constant": 3.68, "static_dielectric_constant": 12.6, "mean_born_charges_e": {"Ge": 3.35, "O": -1.87, "W": 4.94, "Zn": 2.33}}, "run_times": ["r²SCAN+rVV10 relaxation, perturbation theory with a field and Allen–Feldman sums in our DFT code (99 atoms): 564 s on 16 vCPUs (AMD EPYC)."]}